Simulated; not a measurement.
{"formula": "La3ZnGaSe7", "space_group": "P6_3", "property": "point defect", "of": {"defect": "Zn on Ga's site"}, "method": {"name": "HSE06 supercell at one k-point, with the atoms held where r²SCAN+rVV10 left them after a search in PBEsol, and corrected for its size", "program": "VASP 6.6.1, with our DFT code for the band gap and the permittivities, and pydefect 0.10.1 for the correction"}, "notes": ["Charges from +1 to −1 were calculated, in a supercell of 48 atoms whose images lie 10.6 Å apart. There, at one mean-value k-point, away from Γ, VASP relaxed nine defect structures with PBEsol, and then, with r²SCAN+rVV10, the best at each charge that the defect held. A relaxation stops, often at its first step in the second functional, once it is predicted to gain under 4 meV more in the first or 8 meV in the second, and that gain is counted. One that runs out of steps may have up to 50 meV left. The size correction (after Kumagai and Oba) uses a static permittivity of 15.5 to 16.6 by axis.", "This Zn has no valence electron left to give once the defect's charge is −1, so at +1 the further holes are on the host's atoms. Only the nearest neighbours are listed, so longer bonds may be left out.", "The remaining notes are on the crystal's structure and ground state.", "The gap in r²SCAN+rVV10 is typically 20 to 30% too narrow, by our tests."], "caution": "Some of these results are doubtful; see the notes after them.", "values": {"host_band_gap_eV": 2.45, "stable_charges": [1, -1], "transition_levels": [{"charges": "+1/-1", "above_valence_band_eV": 0.37, "below_conduction_band_eV": 2.08}]}, "structure": {"cell": {"a": 10.616, "c": 6.366}, "sites": [["La", "6c", 0.1458, 0.3744, 0], ["Zn", "2a", 0, 0, 0.4359], ["Ga", "2b", "1/3", "2/3", 0.5872], ["Se", "2b", "1/3", "2/3", 0.2146], ["Se", "6c", 0.0934, 0.5736, 0.7328], ["Se", "6c", 0.1007, 0.2547, 0.4677]], "relaxed_in": "r²SCAN+rVV10", "starting_structure": "a guess, made by putting other elements into another crystal's structure, and relaxing or resizing it with learned potentials"}, "ground_state": {"method": "r²SCAN+rVV10", "program": "our DFT code", "energy_above_hull_meV_per_atom": 0, "magnetic_order": "none"}, "notes_on_the_results": {"notes": ["VASP then ran HSE06 on three of the defect's structures and on the perfect cell, with the atoms held. Those are the states that were stable in r²SCAN or might become so, and the hybrid hasn't tested any other charge. The valence-band top is the perfect cell's highest level, moved by r²SCAN's step from its k-point to the true top, and the gap of 2.5 eV is HSE06's by our DFT code.", "As the Fermi level rises through the gap, the defect's charge goes from +1 to −1. (+1/−1) lies 0.37 eV above the valence-band top and 2.08 eV below the conduction-band bottom. It takes more than one electron at once (negative U), and there the charge 0 lies 0.34 eV higher by a hydrogen-like estimate.", "Counting from the valence-band top, the study from r²SCAN+rVV10's energies, in the same gap, has (+1/−1) at 0.26 eV.", "At a charge of −1, it has 4 Se at 2.40 to 2.44 Å, where Ga had 4 Se at 2.37 to 2.41 Å. At a charge of +1, it has 3 Se at 2.33 to 2.37 Å, where Ga had 4 Se at 2.37 to 2.41 Å (of which 1 Se is now 3.79 Å away), and lies 0.7 Å off the site, and 2 Se atoms have moved 0.6 to 0.8 Å off their sites, and two Se have formed a bond of 2.41 Å.", "Much of the conduction-band bottom lies on La, whose 4f levels r²SCAN+rVV10 misplaces, so the defect's levels are less sure than usual.", "HSE06 often makes so wide a gap too narrow, by a few tenths of an eV or, in the widest, by over 2 eV, so levels may lie further from one edge or both than is given, and one just inside the true gap may be missed."], "on_the_method": {"known_error": "This sort of defect wasn't checked systematically, but donors' levels deeper than 0.1 eV were 0.3 eV from measured ones on average, and anion vacancies' 0.5 eV."}}, "run_times": {"this_property": ["Our DFT code, r²SCAN single point (24 atoms, 36 k-points): 31 s on 4 vCPUs (AMD EPYC).", "Our DFT code, r²SCAN single point (24 atoms, 96 k-points): 16 s on 16 vCPUs (AMD EPYC).", "Our DFT code, r²SCAN single point with band energies, 2 runs (24 atoms, 36 k-points): 29 s (bands at 37 k-points) and 53 s (bands at 55 k-points) on 16 vCPUs (AMD EPYC).", "Our DFT code, r²SCAN single point with band energies, 2 runs (24 atoms): 40 s (36 k-points, bands at 6 k-points) and 63 s (45 k-points, bands at 4 k-points) on 4 vCPUs.", "Our DFT code, HSE06 single point with band energies (24 atoms, 36 k-points, bands at 3 k-points): 8.3 min on 32 vCPUs (Intel Xeon).", "Our DFT code, r²SCAN DFPT Γ-point phonons, permittivity and Born charges with their ground state (24 atoms, 45 k-points, further k-points of its own for the field's response): 7.8 min on 16 vCPUs (Intel Xeon).", "pydefect, finite-size charge corrections, 14 runs: 2 to 3 s each on 4 vCPUs, summing to 31 s.", "Its runs, timed or not, include those on the perfect crystal, and the semilocal search for the defect's structures."]}}